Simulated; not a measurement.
{"material": "amorphous Al₀.₉Y₀.₁O₁.₅ on SiGe", "family": "amorphous insulators on silicon, germanium and other cubic channels", "design": {"channel": "SiGe", "host": "Al", "guest": "Y", "share": 0.1, "nitrogen": 0}, "what": "one periodic stack of amorphous Al₀.₉Y₀.₁O₁.₅ and SiGe(001), with two interfaces", "formula": "Al50Y6Ge44O100Si44", "method": "A stack is periodic, with two abrupt interfaces on SiGe(001), and has no native oxide, interlayer, hydrogen or fixed charge. The insulator has just enough extra anions to take the electrons of the faces' cut bonds. The channel is an unstrained, ordered cell of eight atoms, and not a random alloy. The insulator was melted and quenched between the faces by the learned potential PET-MAD, with every mass set to 25 u, under restraints that keep the channel whole, its back bonds free of anions, the anions apart and the film unpolarised. Then r²SCAN relaxed it for up to about eight steps at one k-point, with the channel's inner planes held, and lined up the two sides by the potentials at their atoms. The insulator's edges are medians over 6 cells of the glass alone, which PET-MAD quenched and r²SCAN relaxed. They are from PBE0 with 1/ε∞ of exact exchange, in one snapshot of PET-MAD's zero-point and 300 K vibrations. The channel's edges are HSE06's at r²SCAN's lattice, with the valence edge raised as spin–orbit coupling raises r²SCAN's. The code is our DFT code, but for the channel's lattice and spin–orbit shift and the glass's ε∞, which are VASP's.", "check_against_measurements": {"summary": "This method failed its check, against internal photoemission from one group on 12 channels and photoemission from seven groups on silicon. Between channels, a change in the insulator's conduction edge over the channel's valence edge was 0.68 eV off (root mean square), where 0.5 was allowed and predicting no change gives 0.70. A change of insulator was 0.69 eV off for electrons, against 0.64, and 0.87 for holes, against 0.92. Without silica, both were about twice as far off as predicting no change. Against internal photoemission, the conduction edges of insulators other than silica lay 0.5 eV too low on silicon, on average, and 0.5 eV too high on germanium. Barriers for holes were 0.7 eV too high on average, and Al₂O₃'s and HfO₂'s on silicon 0.9 to 2.3 eV too high. Nine of the alloy channels weren't compared, SiGe among them. The channel's gap, which the barrier for electrons subtracts, is unchecked, as are the density, the permittivity and the bonds.", "properties": {}}, "caveats": ["The potential feels no long-range field, and it sets where the ions near the interface end up, and so the interface's dipole. Melting eight pairs again in r²SCAN moved their mean barriers by up to 0.7 eV, and the standard errors leave that out.", "A stack has a gap if r²SCAN gives it over 0.3 eV at its one k-point. The others are averaged in, and the mean is unsound if they are the majority.", "By our own rule, a cell is partly crystallised if its cations' strongest Bragg peak is over half a perfect crystal's. Glassy ones have 0.15 to 0.4 of it, and some lie between.", "The hybrid's gaps of these glasses can miss those of real films by about 2 eV either way. Silica's is 9.9 eV against a measured 8.9 (Afanas'ev and Stesmans, 2000)."], "this_stack": {"electron_barrier_ev": 1.733, "hole_barrier_ev": 4.434, "r2scan_gap_at_one_k_point_ev": 0.744}, "mean_of_all_stacks": {"electron_barrier_ev": 2.011, "hole_barrier_ev": 4.156, "percent_with_a_gap": 90.0}, "partly_crystallised": false, "strongest_bragg_peak_of_the_cations": 0.175, "mean_atom_of_the_channel_faces": {"bonds_to_insulator_anions": 2.125, "bonds_to_insulator_cations": 0.125, "bonds_along_the_face": 0.0, "share_with_under_four_bonds": 0.0}, "largest_force_left_ev_angstrom": 0.131, "quench_ps": 13.8, "structure_from_learned_potential": {"lattice_angstrom": [[11.106, 0.0, 0.0], [0.0, 11.106, 0.0], [0.0, 0.0, 31.479]], "sites_fractional": [["Si", 0.0667, 0.0014, 0.4644], ["Ge", 0.2335, 0.23, 0.4374], ["Si", 0.981, 0.4857, 0.4487], ["Ge", 0.2776, 0.7706, 0.4277], ["Si", 0.4866, 0.9844, 0.4387], ["Ge", 0.7798, 0.2738, 0.4455], ["Si", 0.5187, 0.5158, 0.4434], ["Ge", 0.728, 0.7364, 0.4474], ["Si", 0.1167, 0.3817, 0.4], ["Ge", 0.3803, 0.1225, 0.3949], ["Si", 0.1139, 0.8889, 0.3998], ["Ge", 0.394, 0.6185, 0.3929], ["Si", 0.6271, 0.3777, 0.4008], ["Ge", 0.8961, 0.115, 0.4018], ["Si", 0.623, 0.8738, 0.3977], ["Ge", 0.8778, 0.6248, 0.4026], ["Si", 0.003, 0.2527, 0.3541], ["Ge", 0.2448, 0.0014, 0.3525], ["Si", 0.0005, 0.7515, 0.3562], ["Ge", 0.2456, 0.5, 0.3541], ["Si", 0.5067, 0.2527, 0.3544], ["Ge", 0.7502, 0.0053, 0.3555], ["Si", 0.5095, 0.7521, 0.3512], ["Ge", 0.7494, 0.5032, 0.3548], ["Si", 0.1223, 0.125, 0.3087], ["Ge", 0.3778, 0.375, 0.3087], ["Si", 0.1223, 0.625, 0.3087], ["Ge", 0.3778, 0.875, 0.3087], ["Si", 0.6223, 0.125, 0.3087], ["Ge", 0.8778, 0.375, 0.3087], ["Si", 0.6223, 0.625, 0.3087], ["Ge", 0.8778, 0.875, 0.3087], ["Si", 0.0027, 0.0, 0.2646], ["Ge", 0.2472, 0.25, 0.2646], ["Si", 0.0027, 0.5, 0.2646], ["Ge", 0.2472, 0.75, 0.2646], ["Si", 0.5027, 0.0, 0.2646], ["Ge", 0.7472, 0.25, 0.2646], ["Si", 0.5027, 0.5, 0.2646], ["Ge", 0.7472, 0.75, 0.2646], ["Si", 0.1223, 0.375, 0.2205], ["Ge", 0.3778, 0.125, 0.2205], ["Si", 0.1223, 0.875, 0.2205], ["Ge", 0.3778, 0.625, 0.2205], ["Si", 0.6223, 0.375, 0.2205], ["Ge", 0.8778, 0.125, 0.2205], ["Si", 0.6223, 0.875, 0.2205], ["Ge", 0.8778, 0.625, 0.2205], ["Si", 0.0027, 0.25, 0.1764], ["Ge", 0.2472, 0.0, 0.1764], ["Si", 0.0027, 0.75, 0.1764], ["Ge", 0.2472, 0.5, 0.1764], ["Si", 0.5027, 0.25, 0.1764], ["Ge", 0.7472, 0.0, 0.1764], ["Si", 0.5027, 0.75, 0.1764], ["Ge", 0.7472, 0.5, 0.1764], ["Si", 0.1223, 0.125, 0.1323], ["Ge", 0.3778, 0.375, 0.1323], ["Si", 0.1223, 0.625, 0.1323], ["Ge", 0.3778, 0.875, 0.1323], ["Si", 0.6223, 0.125, 0.1323], ["Ge", 0.8778, 0.375, 0.1323], ["Si", 0.6223, 0.625, 0.1323], ["Ge", 0.8778, 0.875, 0.1323], ["Si", 0.0006, 0.9988, 0.0869], ["Ge", 0.2496, 0.2514, 0.09], ["Si", 0.9906, 0.5098, 0.0891], ["Ge", 0.2537, 0.7503, 0.0886], ["Si", 0.4971, 0.0042, 0.0863], ["Ge", 0.7523, 0.2461, 0.0886], ["Si", 0.4991, 0.5046, 0.0881], ["Ge", 0.749, 0.7499, 0.0871], ["Si", 0.1125, 0.3749, 0.0525], ["Ge", 0.3924, 0.1556, 0.0417], ["Si", 0.1341, 0.8794, 0.0457], ["Ge", 0.3857, 0.6374, 0.0413], ["Si", 0.6286, 0.3802, 0.0487], ["Ge", 0.8781, 0.1228, 0.0414], ["Si", 0.6165, 0.8727, 0.0438], ["Ge", 0.9021, 0.6565, 0.0402], ["Si", 0.0181, 0.2464, 0.0035], ["Ge", 0.2423, 0.0354, 0.0071], ["Si", 0.0809, 0.7687, 0.9855], ["Ge", 0.2306, 0.5082, 0.0123], ["Si", 0.5415, 0.2619, 0.9952], ["Ge", 0.7185, 0.0189, 0.0004], ["Si", 0.5349, 0.7321, 0.9927], ["Ge", 0.7468, 0.5231, 0.0099], ["Al", 0.1601, 0.7271, 0.8226], ["O", 0.3711, 0.6311, 0.7044], ["O", 0.1949, 0.7046, 0.5559], ["Al", 0.6693, 0.9991, 0.5965], ["O", 0.7608, 0.5436, 0.6215], ["O", 0.7673, 0.4292, 0.7002], ["O", 0.9754, 0.4879, 0.7507], ["Al", 0.1704, 0.6043, 0.5129], ["O", 0.6067, 0.7034, 0.6706], ["O", 0.6252, 0.1464, 0.9852], ["O", 0.0045, 0.0021, 0.601], ["Al", 0.355, 0.3738, 0.5119], ["O", 0.2016, 0.501, 0.7476], ["Y", 0.7635, 0.2194, 0.688], ["O", 0.237, 0.861, 0.7324], ["Al", 0.134, 0.0236, 0.8369], ["O", 0.5805, 0.5796, 0.7442], ["Al", 0.8952, 0.4194, 0.9292], ["Al", 0.2599, 0.1904, 0.7714], ["O", 0.4812, 0.7554, 0.5327], ["Al", 0.1272, 0.612, 0.9231], ["Al", 0.8513, 0.8307, 0.7291], ["O", 0.7783, 0.1142, 0.8326], ["Al", 0.8581, 0.5145, 0.6631], ["Al", 0.4997, 0.7816, 0.587], ["Y", 0.2995, 0.856, 0.5222], ["O", 0.7425, 0.9461, 0.9525], ["Y", 0.4291, 0.8922, 0.8154], ["O", 0.8741, 0.8147, 0.8869], ["O", 0.4855, 0.8124, 0.7508], ["O", 0.5865, 0.151, 0.7092], ["O", 0.7993, 0.6682, 0.752], ["O", 0.0756, 0.243, 0.8926], ["Al", 0.6104, 0.7336, 0.7269], ["O", 0.5291, 0.9265, 0.6079], ["O", 0.2343, 0.0259, 0.6538], ["Y", 0.1875, 0.4394, 0.6754], ["O", 0.8778, 0.1597, 0.7436], ["Al", 0.9386, 0.6784, 0.8796], ["O", 0.5323, 0.7314, 0.856], ["O", 0.7569, 0.4522, 0.9562], ["Al", 0.6262, 0.4997, 0.5968], ["Al", 0.0176, 0.7509, 0.6714], ["O", 0.1243, 0.8814, 0.8112], ["O", 0.4644, 0.4771, 0.8256], ["O", 0.1227, 0.2656, 0.7467], ["O", 0.2602, 0.0803, 0.8114], ["Al", 0.734, 0.709, 0.6308], ["Al", 0.2316, 0.6883, 0.6094], ["O", 0.8815, 0.3879, 0.4673], ["Y", 0.4028, 0.4773, 0.7561], ["O", 0.9768, 0.8529, 0.9654], ["Al", 0.432, 0.3208, 0.8376], ["O", 0.2357, 0.4672, 0.5316], ["Al", 0.5608, 0.9883, 0.7278], ["O", 0.4551, 0.4588, 0.4843], ["O", 0.1075, 0.6178, 0.6841], ["O", 0.522, 0.3482, 0.9532], ["Al", 0.8787, 0.07, 0.7908], ["O", 0.3438, 0.309, 0.7909], ["O", 0.8939, 0.284, 0.5744], ["Al", 0.3959, 0.0045, 0.6312], ["Al", 0.5191, 0.5777, 0.863], ["O", 0.3806, 0.3574, 0.6993], ["O", 0.4407, 0.1686, 0.6368], ["O", 0.9119, 0.9273, 0.7699], ["Al", 0.9955, 0.2996, 0.6202], ["O", 0.3783, 0.8908, 0.4556], ["Al", 0.6143, 0.0902, 0.833], ["Al", 0.2471, 0.8961, 0.9187], ["Al", 0.3538, 0.4226, 0.9268], ["O", 0.1472, 0.0006, 0.8933], ["O", 0.1375, 0.9599, 0.5071], ["O", 0.9645, 0.3266, 0.9658], ["O", 0.9697, 0.2026, 0.6666], ["O", 0.0169, 0.7666, 0.7296], ["O", 0.7286, 0.2405, 0.5056], ["O", 0.1024, 0.6913, 0.8733], ["O", 0.3517, 0.8594, 0.881], ["O", 0.2426, 0.7036, 0.4778], ["O", 0.5544, 0.2301, 0.8427], ["Al", 0.8995, 0.5843, 0.7896], ["O", 0.9237, 0.0751, 0.9126], ["Al", 0.7721, 0.4521, 0.8481], ["O", 0.3854, 0.7274, 0.6218], ["O", 0.1266, 0.7973, 0.6322], ["O", 0.3309, 0.3195, 0.8824], ["O", 0.2443, 0.5315, 0.6185], ["O", 0.6563, 0.5033, 0.8814], ["O", 0.5591, 0.0476, 0.4773], ["Al", 0.1538, 0.9495, 0.6142], ["O", 0.5577, 0.9697, 0.8656], ["O", 0.6062, 0.6203, 0.4649], ["O", 0.6165, 0.6067, 0.9811], ["Al", 0.3421, 0.7478, 0.7407], ["O", 0.3003, 0.9854, 0.9595], ["O", 0.3002, 0.7102, 0.7946], ["O", 0.0492, 0.6514, 0.7941], ["O", 0.7681, 0.4531, 0.7925], ["O", 0.9271, 0.8976, 0.6804], ["O", 0.3888, 0.3334, 0.5665], ["O", 0.7678, 0.8615, 0.6141], ["O", 0.6795, 0.4983, 0.5413], ["Y", 0.9312, 0.0881, 0.5412], ["O", 0.7525, 0.0212, 0.5476], ["Al", 0.504, 0.2474, 0.5921], ["O", 0.3041, 0.4057, 0.979], ["O", 0.5607, 0.1224, 0.565], ["Al", 0.2511, 0.4074, 0.5839], ["Al", 0.0228, 0.1642, 0.718], ["Al", 0.51, 0.8436, 0.8959], ["Al", 0.0822, 0.6137, 0.7393], ["Al", 0.9056, 0.1812, 0.868], ["O", 0.6264, 0.6837, 0.5858], ["O", 0.2056, 0.4832, 0.9091], ["Al", 0.4392, 0.2107, 0.6927], ["O", 0.9839, 0.4326, 0.65], ["O", 0.3343, 0.1337, 0.727], ["O", 0.1121, 0.6104, 0.9842], ["O", 0.182, 0.7688, 0.9443], ["O", 0.107, 0.397, 0.8274], ["Al", 0.6434, 0.1041, 0.5183], ["O", 0.7601, 0.0809, 0.6355], ["Al", 0.0978, 0.4033, 0.7743], ["O", 0.8718, 0.6779, 0.6665], ["O", 0.5582, 0.0215, 0.784], ["O", 0.9666, 0.5621, 0.9197], ["O", 0.4347, 0.9656, 0.6883], ["Al", 0.7528, 0.3483, 0.5503], ["O", 0.2951, 0.9451, 0.586], ["O", 0.9278, 0.0133, 0.4797], ["O", 0.8518, 0.3394, 0.8796], ["O", 0.5085, 0.7981, 0.9488], ["Al", 0.7217, 0.5147, 0.7444], ["O", 0.8652, 0.5847, 0.8439], ["O", 0.7413, 0.7571, 0.5028], ["Al", 0.271, 0.9992, 0.7064], ["O", 0.1109, 0.0379, 0.7305], ["Al", 0.0785, 0.8978, 0.7559], ["O", 0.0004, 0.1086, 0.8262], ["Al", 0.1726, 0.3579, 0.8742], ["Al", 0.6038, 0.4836, 0.9359], ["Al", 0.629, 0.6613, 0.5248], ["O", 0.1112, 0.1412, 0.9795], ["Al", 0.4644, 0.6269, 0.6581], ["O", 0.6931, 0.8766, 0.724], ["Al", 0.8771, 0.9188, 0.9267], ["O", 0.1524, 0.3107, 0.6105], ["Al", 0.875, 0.9662, 0.6347], ["O", 0.0399, 0.5545, 0.4884], ["O", 0.4587, 0.5385, 0.9147], ["Al", 0.0761, 0.1153, 0.924], ["O", 0.3025, 0.2505, 0.4868], ["O", 0.6425, 0.332, 0.5937], ["O", 0.1074, 0.1398, 0.4537], ["O", 0.5009, 0.5014, 0.6293]]}, "structure_after_r2scan": {"lattice_angstrom": [[11.106, 0.0, 0.0], [0.0, 11.106, 0.0], [0.0, 0.0, 31.479]], "sites_fractional": [["Si", 0.0729, 0.9916, 0.4625], ["Ge", 0.2341, 0.2222, 0.4362], ["Si", 0.984, 0.477, 0.446], ["Ge", 0.2811, 0.7595, 0.4264], ["Si", 0.4878, 0.9754, 0.4368], ["Ge", 0.7877, 0.2615, 0.4421], ["Si", 0.521, 0.5063, 0.4409], ["Ge", 0.7293, 0.7287, 0.446], ["Si", 0.1184, 0.3733, 0.3987], ["Ge", 0.3813, 0.1174, 0.3944], ["Si", 0.1209, 0.8797, 0.3996], ["Ge", 0.3963, 0.611, 0.3911], ["Si", 0.6309, 0.3682, 0.3999], ["Ge", 0.9027, 0.0994, 0.399], ["Si", 0.6264, 0.8681, 0.3967], ["Ge", 0.8798, 0.6203, 0.4019], ["Si", 0.9981, 0.2486, 0.3533], ["Ge", 0.2445, 0.9977, 0.3519], ["Si", 0.0003, 0.7501, 0.3556], ["Ge", 0.2436, 0.4962, 0.353], ["Si", 0.5052, 0.2504, 0.3535], ["Ge", 0.7484, 0.0047, 0.3539], ["Si", 0.5087, 0.75, 0.3505], ["Ge", 0.7488, 0.5005, 0.3542], ["Si", 0.1223, 0.125, 0.3087], ["Ge", 0.3778, 0.375, 0.3087], ["Si", 0.1223, 0.625, 0.3087], ["Ge", 0.3778, 0.875, 0.3087], ["Si", 0.6223, 0.125, 0.3087], ["Ge", 0.8778, 0.375, 0.3087], ["Si", 0.6223, 0.625, 0.3087], ["Ge", 0.8778, 0.875, 0.3087], ["Si", 0.0027, 0.0, 0.2646], ["Ge", 0.2472, 0.25, 0.2646], ["Si", 0.0027, 0.5, 0.2646], ["Ge", 0.2472, 0.75, 0.2646], ["Si", 0.5027, 0.0, 0.2646], ["Ge", 0.7472, 0.25, 0.2646], ["Si", 0.5027, 0.5, 0.2646], ["Ge", 0.7472, 0.75, 0.2646], ["Si", 0.1223, 0.375, 0.2205], ["Ge", 0.3778, 0.125, 0.2205], ["Si", 0.1223, 0.875, 0.2205], ["Ge", 0.3778, 0.625, 0.2205], ["Si", 0.6223, 0.375, 0.2205], ["Ge", 0.8778, 0.125, 0.2205], ["Si", 0.6223, 0.875, 0.2205], ["Ge", 0.8778, 0.625, 0.2205], ["Si", 0.0027, 0.25, 0.1764], ["Ge", 0.2472, 0.0, 0.1764], ["Si", 0.0027, 0.75, 0.1764], ["Ge", 0.2472, 0.5, 0.1764], ["Si", 0.5027, 0.25, 0.1764], ["Ge", 0.7472, 0.0, 0.1764], ["Si", 0.5027, 0.75, 0.1764], ["Ge", 0.7472, 0.5, 0.1764], ["Si", 0.1223, 0.125, 0.1323], ["Ge", 0.3778, 0.375, 0.1323], ["Si", 0.1223, 0.625, 0.1323], ["Ge", 0.3778, 0.875, 0.1323], ["Si", 0.6223, 0.125, 0.1323], ["Ge", 0.8778, 0.375, 0.1323], ["Si", 0.6223, 0.625, 0.1323], ["Ge", 0.8778, 0.875, 0.1323], ["Si", 0.9997, 0.9982, 0.0864], ["Ge", 0.2502, 0.2509, 0.0896], ["Si", 0.9908, 0.508, 0.0886], ["Ge", 0.254, 0.7498, 0.088], ["Si", 0.497, 0.0034, 0.0858], ["Ge", 0.7522, 0.2461, 0.0884], ["Si", 0.499, 0.5042, 0.0877], ["Ge", 0.7487, 0.7494, 0.0867], ["Si", 0.1111, 0.3715, 0.0514], ["Ge", 0.3917, 0.1544, 0.0401], ["Si", 0.1318, 0.8757, 0.0444], ["Ge", 0.3835, 0.6342, 0.0395], ["Si", 0.628, 0.379, 0.0477], ["Ge", 0.8765, 0.1218, 0.0402], ["Si", 0.6163, 0.8709, 0.0425], ["Ge", 0.9023, 0.6552, 0.0385], ["Si", 0.0181, 0.2426, 0.0019], ["Ge", 0.2445, 0.0293, 0.0063], ["Si", 0.0819, 0.7634, 0.9839], ["Ge", 0.2298, 0.5018, 0.0109], ["Si", 0.543, 0.2582, 0.9946], ["Ge", 0.7183, 0.0159, 0.9987], ["Si", 0.533, 0.7294, 0.9916], ["Ge", 0.7464, 0.5217, 0.0087], ["Al", 0.1586, 0.7183, 0.821], ["O", 0.3719, 0.6202, 0.703], ["O", 0.1982, 0.6909, 0.5544], ["Al", 0.6705, 0.9856, 0.5942], ["O", 0.7641, 0.5305, 0.6196], ["O", 0.7695, 0.4163, 0.6977], ["O", 0.9737, 0.4801, 0.749], ["Al", 0.1739, 0.5915, 0.5113], ["O", 0.611, 0.6911, 0.6697], ["O", 0.6263, 0.144, 0.9822], ["O", 0.0064, 0.987, 0.5985], ["Al", 0.3584, 0.362, 0.5102], ["O", 0.2002, 0.49, 0.7459], ["Y", 0.7648, 0.2074, 0.6849], ["O", 0.2401, 0.851, 0.7309], ["Al", 0.1348, 0.0147, 0.8351], ["O", 0.5809, 0.5642, 0.7418], ["Al", 0.8936, 0.4149, 0.9281], ["Al", 0.2603, 0.1809, 0.769], ["O", 0.4843, 0.7406, 0.5313], ["Al", 0.1267, 0.6058, 0.9217], ["Al", 0.8527, 0.8236, 0.7268], ["O", 0.7796, 0.1078, 0.8301], ["Al", 0.8616, 0.5024, 0.6611], ["Al", 0.502, 0.7676, 0.5857], ["Y", 0.3035, 0.8427, 0.5203], ["O", 0.7428, 0.9425, 0.9507], ["Y", 0.4311, 0.8842, 0.8134], ["O", 0.8711, 0.8091, 0.8846], ["O", 0.49, 0.7976, 0.7498], ["O", 0.5878, 0.1398, 0.7061], ["O", 0.7952, 0.6607, 0.7491], ["O", 0.0746, 0.2338, 0.8901], ["Al", 0.618, 0.7206, 0.7265], ["O", 0.5309, 0.9133, 0.606], ["O", 0.2365, 0.0124, 0.6518], ["Y", 0.1883, 0.427, 0.6739], ["O", 0.8788, 0.1497, 0.7409], ["Al", 0.9366, 0.6729, 0.8782], ["O", 0.5307, 0.7231, 0.8542], ["O", 0.7556, 0.4488, 0.9548], ["Al", 0.629, 0.4869, 0.5955], ["Al", 0.0197, 0.739, 0.6695], ["O", 0.1242, 0.8725, 0.8091], ["O", 0.4636, 0.468, 0.824], ["O", 0.1231, 0.256, 0.7435], ["O", 0.2601, 0.0694, 0.8083], ["Al", 0.7364, 0.696, 0.6293], ["Al", 0.2352, 0.6747, 0.6079], ["O", 0.8835, 0.3794, 0.4637], ["Y", 0.4016, 0.4676, 0.7546], ["O", 0.9797, 0.8473, 0.962], ["Al", 0.4309, 0.3118, 0.8359], ["O", 0.238, 0.4536, 0.5299], ["Al", 0.563, 0.9778, 0.7253], ["O", 0.4537, 0.4491, 0.4812], ["O", 0.1074, 0.6049, 0.6825], ["O", 0.5194, 0.344, 0.9523], ["Al", 0.8796, 0.0618, 0.7888], ["O", 0.3441, 0.299, 0.7889], ["O", 0.896, 0.2723, 0.5724], ["Al", 0.3973, 0.9907, 0.6296], ["Al", 0.5179, 0.5694, 0.8614], ["O", 0.3813, 0.3469, 0.6978], ["O", 0.441, 0.1559, 0.6348], ["O", 0.9137, 0.9194, 0.7674], ["Al", 0.9983, 0.2868, 0.6178], ["O", 0.3815, 0.8797, 0.4533], ["Al", 0.6161, 0.082, 0.8307], ["Al", 0.2485, 0.8911, 0.9172], ["Al", 0.3533, 0.4152, 0.9251], ["O", 0.1478, 0.9937, 0.8911], ["O", 0.1481, 0.9509, 0.5044], ["O", 0.9649, 0.3213, 0.9636], ["O", 0.971, 0.1886, 0.6638], ["O", 0.0188, 0.7572, 0.7274], ["O", 0.7332, 0.228, 0.504], ["O", 0.1004, 0.6853, 0.8716], ["O", 0.3524, 0.8559, 0.8789], ["O", 0.2477, 0.6901, 0.4763], ["O", 0.5537, 0.2212, 0.8395], ["Al", 0.8972, 0.576, 0.7879], ["O", 0.9248, 0.0679, 0.9102], ["Al", 0.7717, 0.4455, 0.8468], ["O", 0.3892, 0.712, 0.6206], ["O", 0.1294, 0.7837, 0.6304], ["O", 0.3299, 0.3116, 0.8805], ["O", 0.2453, 0.5178, 0.6167], ["O", 0.6549, 0.4955, 0.8799], ["O", 0.5584, 0.0365, 0.4762], ["Al", 0.156, 0.9357, 0.6122], ["O", 0.5603, 0.9609, 0.8628], ["O", 0.6082, 0.6106, 0.4626], ["O", 0.6151, 0.6043, 0.9792], ["Al", 0.3451, 0.7372, 0.7393], ["O", 0.2979, 0.9849, 0.9572], ["O", 0.298, 0.6994, 0.7926], ["O", 0.0468, 0.6435, 0.7923], ["O", 0.7694, 0.4452, 0.791], ["O", 0.9278, 0.8856, 0.678], ["O", 0.3926, 0.3215, 0.5648], ["O", 0.7695, 0.848, 0.6119], ["O", 0.68, 0.4848, 0.5394], ["Y", 0.9316, 0.074, 0.5387], ["O", 0.7528, 0.0064, 0.5452], ["Al", 0.5065, 0.2346, 0.5906], ["O", 0.2984, 0.3995, 0.9762], ["O", 0.5635, 0.1104, 0.5634], ["Al", 0.2536, 0.3938, 0.5821], ["Al", 0.0232, 0.1528, 0.7154], ["Al", 0.5102, 0.8366, 0.894], ["Al", 0.0826, 0.6042, 0.7378], ["Al", 0.911, 0.1761, 0.8664], ["O", 0.6286, 0.6697, 0.5845], ["O", 0.2053, 0.478, 0.9057], ["Al", 0.4399, 0.2001, 0.6907], ["O", 0.9863, 0.4192, 0.6478], ["O", 0.3348, 0.1236, 0.7247], ["O", 0.1114, 0.6053, 0.9819], ["O", 0.1843, 0.7632, 0.9425], ["O", 0.1056, 0.3848, 0.8249], ["Al", 0.6457, 0.0929, 0.5164], ["O", 0.762, 0.0677, 0.633], ["Al", 0.0951, 0.3925, 0.7719], ["O", 0.8753, 0.6653, 0.6638], ["O", 0.559, 0.0126, 0.7814], ["O", 0.965, 0.5567, 0.9178], ["O", 0.4366, 0.9533, 0.6866], ["Al", 0.7552, 0.3353, 0.5486], ["O", 0.2983, 0.929, 0.5846], ["O", 0.9343, 0.996, 0.4789], ["O", 0.8528, 0.3339, 0.878], ["O", 0.5068, 0.7936, 0.947], ["Al", 0.7221, 0.5002, 0.742], ["O", 0.863, 0.5793, 0.8422], ["O", 0.7435, 0.7444, 0.5015], ["Al", 0.2725, 0.9882, 0.7046], ["O", 0.1121, 0.0271, 0.7277], ["Al", 0.0803, 0.8882, 0.7538], ["O", 0.0022, 0.1008, 0.8236], ["Al", 0.1713, 0.3506, 0.8723], ["Al", 0.6023, 0.4791, 0.9351], ["Al", 0.631, 0.6481, 0.5231], ["O", 0.1092, 0.1368, 0.9779], ["Al", 0.4687, 0.6137, 0.6577], ["O", 0.6947, 0.8685, 0.7216], ["Al", 0.8769, 0.9129, 0.9249], ["O", 0.1548, 0.2971, 0.6084], ["Al", 0.8768, 0.9529, 0.6321], ["O", 0.0438, 0.5434, 0.4861], ["O", 0.4573, 0.5318, 0.9128], ["Al", 0.0769, 0.1072, 0.9227], ["O", 0.3062, 0.2378, 0.4854], ["O", 0.6455, 0.3189, 0.5922], ["O", 0.1074, 0.1332, 0.4529], ["O", 0.5052, 0.4885, 0.6286]]}, "definitions": "The barrier for holes is the channel's valence edge less the insulator's, and that for electrons is the insulator's conduction edge less the channel's. By our own rule, the glass's valence edge passes over one filled level for every 20 anions, which in oxides usually puts it 0.2 to 0.7 eV under the highest, and with nitrogen can put it further. Its conduction edge passes over up to as many empty levels that are spread over fewer than ten atoms.", "run_times": ["r²SCAN and HSE06 on the channel's crystal in our DFT code (8 atoms): 40 s on 16 vCPUs (AMD EPYC).", "melt, quench and vibrations of the glass with PET-MAD, 6 runs (120 atoms): 1,290 to 1,602 s each on 4 vCPUs (Intel Xeon).", "r²SCAN relaxation of the glass in our DFT code, 6 runs (120 atoms): 128 to 296 s each on 16 vCPUs (AMD EPYC, Intel Xeon).", "levels of the glass in our DFT code, once with HSE06 and twice with dielectric-dependent PBE0, 6 runs (120 atoms): 147 to 430 s each on 16 vCPUs (AMD EPYC, Intel Xeon).", "melt and quench of the insulator on the channel with PET-MAD, 10 runs (244 atoms): 1,298 to 1,813 s each on 16 vCPUs (AMD EPYC).", "r²SCAN relaxation of the stack in our DFT code, 10 runs (244 atoms): 127 to 325 s each on 16 vCPUs (AMD EPYC, Intel Xeon)."]}